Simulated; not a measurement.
{"formula": "Cs3RhH6", "space_group": "Fm-3m", "property": "orbital make-up of the electronic states", "method": {"name": "r²SCAN, with Löwdin's projections of the states", "program": "our DFT code", "known_error": "In our tests on 61 crystals, our DFT code and VASP agreed within 0.05 eV on a centre and 1 point on a share nine times in ten, but another choice of orbitals often changes a share by 10 to 60% of itself, and typically moves a centre by 0.1 eV, or by 0.3 for an early metal's d and 0.7 for a metal's p."}, "notes": ["Our DFT code projects the states on free atoms' orbitals, made orthogonal by Löwdin's method, and our own script averages over energy, so counts and shares are approximate.", "A shell's centre is the mean energy of the middle 80% of its filled states, over all its element's atoms, and its marks are the means around their 10% and 90% points. Its count includes its share of the bonds, so a formally empty shell has one too.", "Energies are from the valence-band top, and states are counted down to −12 eV, or −17 for Cs 5p. A shell may have gaps between its marks, so its centre is a mean and needn't be a level. Weight in a distant band can pull a mark far out, and the centre too.", "The shares of the highest filled and the lowest empty state are means over any states that are degenerate with them. Those within 0.3 eV can differ, since a flatter band nearby can outweigh that state.", "The empty d shell of Cs isn't projected on, so the other atoms' shares take in part of that weight.", "These states are calculated without spin–orbit coupling, which would split Cs 5p.", "The remaining notes are on the crystal's structure and ground state.", "The gap in r²SCAN is typically 20 to 30% too narrow, by our tests."], "caution": "Some of these results are doubtful; see the notes after them.", "structure": {"cell": {"a": 9.112}, "sites": [["Cs", "4a", 0, 0, 0], ["Cs", "8c", 0.25, 0.25, 0.25], ["Rh", "4b", 0.5, 0.5, 0.5], ["H", "24e", 0.3168, 0, 0]], "relaxed_in": "r²SCAN", "starting_structure": "a calculated one from the Alexandria database"}, "values": {"filled_shells": {"Cs 5p": {"electrons_per_atom": 6.0, "centre_eV": -8.37, "lower_mark_eV": -9.2, "upper_mark_eV": -7.9}, "Rh 4d": {"electrons_per_atom": 8.3, "centre_eV": -0.85, "lower_mark_eV": -3.4, "upper_mark_eV": 0.0}, "H 1s": {"electrons_per_atom": 1.3, "centre_eV": -1.86, "lower_mark_eV": -4.1, "upper_mark_eV": -0.8}}, "shares_within_0.3_eV_of_the_valence_band_top_percent": {"Rh 4d": 98, "H 1s": 1, "the rest": 2}, "shares_within_0.3_eV_of_the_conduction_band_bottom_percent": {"H 1s": 25, "Rh 4d": 22, "the rest": 53}, "shares_of_the_highest_filled_state_percent": {"Rh 4d": 99, "the rest": 1}, "shares_of_the_lowest_empty_state_percent": {"H 1s": 25, "Rh 4d": 23, "the rest": 52}}, "ground_state": {"method": "r²SCAN", "program": "our DFT code", "energy_above_hull_meV_per_atom": 0, "magnetic_order": "none"}, "notes_on_the_results": {"notes": ["The highest energy at which Cs 5p holds most of the states is −7.81 eV, and the next band begins 3.45 eV above that.", "The rest of the states lies in shells that aren't named, such as most elements' outer s, or in no orbital, as between the atoms. At the conduction-band bottom it is so large that the named shells are a poor description. Most metals' empty p shells aren't projected on, so their neighbours' counts and shares take in part of that weight."]}, "run_times": {"this_property": ["Our DFT code, r²SCAN single point with density of states (10 atoms, 5×5×5 k-mesh, 11×11×11 k-mesh for the density of states): 6 s on 16 vCPUs (Intel Xeon)."]}}